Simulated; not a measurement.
{"material": "amorphous Hf₀.₇Al₀.₃O₁.₈₅ on Si", "family": "amorphous insulators on silicon, germanium and other cubic channels", "design": {"channel": "Si", "host": "Hf", "guest": "Al", "share": 0.3, "nitrogen": 0}, "what": "one periodic stack of amorphous Hf₀.₇Al₀.₃O₁.₈₅ and Si(001), with two interfaces", "formula": "Al12Hf28O90Si88", "method": "A stack is periodic, with two abrupt interfaces on Si(001), and has no native oxide, interlayer, hydrogen or fixed charge. The insulator has just enough extra anions to take the electrons of the faces' cut bonds. The insulator was melted and quenched between the faces by the learned potential PET-MAD, with every mass set to 25 u, under restraints that keep the channel whole, its back bonds free of anions, the anions apart and the film unpolarised. Then r²SCAN relaxed it for up to about eight steps at one k-point, with the channel's inner planes held, and lined up the two sides by the potentials at their atoms. The insulator's edges are medians over 6 cells of the glass alone, which PET-MAD quenched and r²SCAN relaxed. They are from PBE0 with 1/ε∞ of exact exchange, in one snapshot of PET-MAD's zero-point and 300 K vibrations. The channel's edges are HSE06's at r²SCAN's lattice, with the valence edge raised as spin–orbit coupling raises r²SCAN's. The code is our DFT code, but for the channel's lattice and spin–orbit shift and the glass's ε∞, which are VASP's.", "check_against_measurements": {"summary": "This method failed its check, against internal photoemission from one group on 12 channels and photoemission from seven groups on silicon. Between channels, a change in the insulator's conduction edge over the channel's valence edge was 0.68 eV off (root mean square), where 0.5 was allowed and predicting no change gives 0.70. A change of insulator was 0.69 eV off for electrons, against 0.64, and 0.87 for holes, against 0.92. Without silica, both were about twice as far off as predicting no change. Against internal photoemission, the conduction edges of insulators other than silica lay 0.5 eV too low on silicon, on average, and 0.5 eV too high on germanium. Barriers for holes were 0.7 eV too high on average, and Al₂O₃'s and HfO₂'s on silicon 0.9 to 2.3 eV too high. Nine of the alloy channels weren't compared, SiGe among them. The channel's gap, which the barrier for electrons subtracts, is unchecked, as are the density, the permittivity and the bonds.", "properties": {}}, "caveats": ["The potential feels no long-range field, and it sets where the ions near the interface end up, and so the interface's dipole. Melting eight pairs again in r²SCAN moved their mean barriers by up to 0.7 eV, and the standard errors leave that out.", "A stack has a gap if r²SCAN gives it over 0.3 eV at its one k-point. The others are averaged in, and the mean is unsound if they are the majority.", "By our own rule, a cell is partly crystallised if its cations' strongest Bragg peak is over half a perfect crystal's. Glassy ones have 0.15 to 0.4 of it, and some lie between.", "The hybrid's gaps of these glasses can miss those of real films by about 2 eV either way. Silica's is 9.9 eV against a measured 8.9 (Afanas'ev and Stesmans, 2000)."], "against_photoemission": "This very pair wasn't compared. In the check's Al₂Hf₂O₇ on Si, the insulator's conduction edge over the channel's valence edge is 0.76 eV below one group's measured value, and the barrier for holes is 1.77 eV above one group's measured value. This design may miss by another amount.", "this_stack": {"electron_barrier_ev": 1.781, "hole_barrier_ev": 3.481, "r2scan_gap_at_one_k_point_ev": 1.291}, "mean_of_all_stacks": {"electron_barrier_ev": 1.523, "hole_barrier_ev": 3.738, "percent_with_a_gap": 100.0}, "partly_crystallised": false, "strongest_bragg_peak_of_the_cations": 0.394, "mean_atom_of_the_channel_faces": {"bonds_to_insulator_anions": 2.0, "bonds_to_insulator_cations": 0.0, "bonds_along_the_face": 0.0, "share_with_under_four_bonds": 0.0}, "largest_force_left_ev_angstrom": 0.039, "quench_ps": 14.1, "structure_from_learned_potential": {"lattice_angstrom": [[10.88, 0.0, 0.0], [0.0, 10.88, 0.0], [0.0, 0.0, 29.141]], "sites_fractional": [["Si", 0.9775, 0.9798, 0.4656], ["Si", 0.2693, 0.2631, 0.4642], ["Si", 0.9796, 0.4669, 0.4746], ["Si", 0.2629, 0.7706, 0.463], ["Si", 0.4726, 0.9765, 0.4695], ["Si", 0.7579, 0.2689, 0.4714], ["Si", 0.4827, 0.4799, 0.4649], ["Si", 0.7716, 0.7712, 0.4651], ["Si", 0.1208, 0.3727, 0.4227], ["Si", 0.3759, 0.1197, 0.4201], ["Si", 0.1237, 0.8803, 0.4184], ["Si", 0.3779, 0.6286, 0.4203], ["Si", 0.6283, 0.376, 0.4203], ["Si", 0.866, 0.1259, 0.4229], ["Si", 0.6231, 0.8771, 0.4218], ["Si", 0.8801, 0.6188, 0.4244], ["Si", 0.9971, 0.2469, 0.3752], ["Si", 0.2494, 0.0016, 0.3724], ["Si", 0.0003, 0.746, 0.3746], ["Si", 0.2474, 0.5004, 0.3751], ["Si", 0.5022, 0.2487, 0.3741], ["Si", 0.7463, 0.0024, 0.3741], ["Si", 0.5028, 0.7507, 0.3735], ["Si", 0.7525, 0.5025, 0.3744], ["Si", 0.125, 0.125, 0.3267], ["Si", 0.375, 0.375, 0.3267], ["Si", 0.125, 0.625, 0.3267], ["Si", 0.375, 0.875, 0.3267], ["Si", 0.625, 0.125, 0.3267], ["Si", 0.875, 0.375, 0.3267], ["Si", 0.625, 0.625, 0.3267], ["Si", 0.875, 0.875, 0.3267], ["Si", 0.0, 0.0, 0.28], ["Si", 0.25, 0.25, 0.28], ["Si", 0.0, 0.5, 0.28], ["Si", 0.25, 0.75, 0.28], ["Si", 0.5, 0.0, 0.28], ["Si", 0.75, 0.25, 0.28], ["Si", 0.5, 0.5, 0.28], ["Si", 0.75, 0.75, 0.28], ["Si", 0.125, 0.375, 0.2333], ["Si", 0.375, 0.125, 0.2333], ["Si", 0.125, 0.875, 0.2333], ["Si", 0.375, 0.625, 0.2333], ["Si", 0.625, 0.375, 0.2333], ["Si", 0.875, 0.125, 0.2333], ["Si", 0.625, 0.875, 0.2333], ["Si", 0.875, 0.625, 0.2333], ["Si", 0.0, 0.25, 0.1867], ["Si", 0.25, 0.0, 0.1867], ["Si", 0.0, 0.75, 0.1867], ["Si", 0.25, 0.5, 0.1867], ["Si", 0.5, 0.25, 0.1867], ["Si", 0.75, 0.0, 0.1867], ["Si", 0.5, 0.75, 0.1867], ["Si", 0.75, 0.5, 0.1867], ["Si", 0.125, 0.125, 0.14], ["Si", 0.375, 0.375, 0.14], ["Si", 0.125, 0.625, 0.14], ["Si", 0.375, 0.875, 0.14], ["Si", 0.625, 0.125, 0.14], ["Si", 0.875, 0.375, 0.14], ["Si", 0.625, 0.625, 0.14], ["Si", 0.875, 0.875, 0.14], ["Si", 1.0, 0.9983, 0.0923], ["Si", 0.2567, 0.2514, 0.0925], ["Si", 0.9996, 0.502, 0.0914], ["Si", 0.2512, 0.754, 0.0918], ["Si", 0.4975, 0.0009, 0.0925], ["Si", 0.7506, 0.2501, 0.0919], ["Si", 0.4937, 0.5009, 0.0929], ["Si", 0.7524, 0.7507, 0.0927], ["Si", 0.1377, 0.3823, 0.0465], ["Si", 0.3826, 0.1299, 0.0433], ["Si", 0.1292, 0.8817, 0.0438], ["Si", 0.3773, 0.631, 0.0441], ["Si", 0.6173, 0.3743, 0.0471], ["Si", 0.8787, 0.1236, 0.0444], ["Si", 0.622, 0.873, 0.0469], ["Si", 0.8759, 0.6311, 0.043], ["Si", 0.0295, 0.239, 0.0035], ["Si", 0.2334, 0.0326, 0.9979], ["Si", 0.0225, 0.7412, 0.996], ["Si", 0.2326, 0.5333, 0.996], ["Si", 0.5301, 0.2296, 0.9935], ["Si", 0.731, 0.0094, 0.0007], ["Si", 0.5241, 0.7319, 0.9967], ["Si", 0.7218, 0.519, 0.0036], ["O", 0.0788, 0.0804, 0.6241], ["Al", 0.2681, 0.328, 0.7232], ["Hf", 0.618, 0.6207, 0.5572], ["O", 0.2202, 0.828, 0.5781], ["O", 0.8859, 0.3564, 0.8528], ["O", 0.4754, 0.7449, 0.5671], ["O", 0.5139, 0.4989, 0.5195], ["O", 0.0289, 0.5411, 0.7313], ["O", 0.03, 0.4958, 0.5266], ["O", 0.6063, 0.4942, 0.8827], ["O", 0.6651, 0.767, 0.8583], ["O", 0.0565, 0.7698, 0.7551], ["O", 0.1417, 0.3096, 0.7614], ["O", 0.9799, 0.8914, 0.6], ["O", 0.5789, 0.5202, 0.7914], ["O", 0.1361, 0.0525, 0.7727], ["O", 0.4503, 0.0114, 0.7764], ["O", 0.3146, 0.0041, 0.6201], ["Al", 0.5071, 0.7846, 0.844], ["O", 0.3776, 0.3709, 0.4762], ["Hf", 0.6452, 0.11, 0.571], ["O", 0.7629, 0.3475, 0.7487], ["O", 0.2106, 0.6397, 0.6342], ["O", 0.7929, 0.8128, 0.7622], ["Hf", 0.1201, 0.6766, 0.692], ["O", 0.6997, 0.721, 0.5093], ["Al", 0.1237, 0.9161, 0.738], ["Hf", 0.0173, 0.2888, 0.894], ["Al", 0.087, 0.8154, 0.8925], ["O", 0.8723, 0.3626, 0.4841], ["O", 0.0303, 0.0409, 0.5127], ["O", 0.7858, 0.014, 0.5513], ["Hf", 0.0395, 0.6214, 0.7984], ["Hf", 0.821, 0.0953, 0.6905], ["Al", 0.3545, 0.8628, 0.9219], ["O", 0.5426, 0.7428, 0.678], ["O", 0.3466, 0.1779, 0.8408], ["Hf", 0.9121, 0.4526, 0.5854], ["O", 0.1447, 0.9445, 0.858], ["O", 0.966, 0.2334, 0.698], ["O", 0.969, 0.2641, 0.5838], ["Hf", 0.717, 0.6672, 0.7854], ["O", 0.9301, 0.8664, 0.8642], ["O", 0.9416, 0.7349, 0.674], ["O", 0.5576, 0.9636, 0.6055], ["Hf", 0.7681, 0.2381, 0.8089], ["O", 0.7561, 0.4985, 0.56], ["O", 0.686, 0.2247, 0.517], ["Hf", 0.8059, 0.7903, 0.904], ["O", 0.5813, 0.2592, 0.8058], ["O", 0.7623, 0.5842, 0.7232], ["O", 0.2896, 0.5148, 0.9456], ["O", 0.4127, 0.6528, 0.8558], ["Hf", 0.1591, 0.6396, 0.5648], ["O", 0.4888, 0.2292, 0.591], ["Al", 0.8948, 0.7586, 0.6154], ["O", 0.762, 0.9159, 0.6753], ["O", 0.6324, 0.6313, 0.9832], ["Hf", 0.4985, 0.2473, 0.8761], ["O", 0.2939, 0.9863, 0.9507], ["Hf", 0.552, 0.3725, 0.7491], ["Hf", 0.2358, 0.3352, 0.824], ["Al", 0.4956, 0.52, 0.8429], ["O", 0.2809, 0.4345, 0.6797], ["O", 0.1282, 0.1355, 0.9838], ["O", 0.488, 0.2164, 0.7033], ["Hf", 0.3991, 0.8996, 0.5665], ["O", 0.2791, 0.4992, 0.5666], ["O", 0.3151, 0.6828, 0.7115], ["Hf", 0.9467, 0.0673, 0.5717], ["O", 0.759, 0.9405, 0.9486], ["O", 0.7918, 0.4584, 0.6482], ["O", 0.5332, 0.7663, 0.7837], ["O", 0.9312, 0.1184, 0.8998], ["Hf", 0.4264, 0.8291, 0.7348], ["O", 0.9821, 0.3153, 0.9593], ["Hf", 0.2985, 0.006, 0.8191], ["O", 0.7781, 0.0635, 0.838], ["Hf", 0.2456, 0.582, 0.8832], ["O", 0.2345, 0.7581, 0.9141], ["O", 0.0193, 0.429, 0.6477], ["O", 0.2312, 0.1954, 0.689], ["O", 0.7609, 0.4262, 0.9627], ["O", 0.4792, 0.2749, 0.9444], ["O", 0.2536, 0.2312, 0.5185], ["Al", 0.1509, 0.9281, 0.6226], ["O", 0.5539, 0.0771, 0.8884], ["Al", 0.0527, 0.179, 0.7489], ["O", 0.1892, 0.6931, 0.5008], ["O", 0.5086, 0.9677, 0.6942], ["Al", 0.8753, 0.8415, 0.7136], ["O", 0.4011, 0.8965, 0.8631], ["O", 0.2658, 0.2719, 0.6075], ["O", 0.3859, 0.4102, 0.8583], ["Hf", 0.6628, 0.5898, 0.6637], ["O", 0.9632, 0.9806, 0.7172], ["O", 0.8633, 0.5903, 0.8131], ["Hf", 0.8902, 0.4356, 0.7057], ["O", 0.1137, 0.6241, 0.988], ["O", 0.1954, 0.5241, 0.8106], ["Al", 0.6096, 0.8827, 0.6552], ["Hf", 0.3826, 0.1606, 0.6446], ["O", 0.1501, 0.4094, 0.8824], ["O", 0.3722, 0.3571, 0.7673], ["Hf", 0.3785, 0.5724, 0.6597], ["Hf", 0.7262, 0.0927, 0.9026], ["O", 0.1593, 0.8659, 0.6801], ["O", 0.2695, 0.8725, 0.7668], ["O", 0.5291, 0.5456, 0.6156], ["O", 0.5051, 0.0215, 0.5223], ["O", 0.7318, 0.7179, 0.6151], ["Hf", 0.0986, 0.2624, 0.638], ["O", 0.7574, 0.1418, 0.6292], ["O", 0.9278, 0.1619, 0.786], ["O", 0.3608, 0.8747, 0.4885], ["O", 0.5254, 0.4962, 0.6991], ["O", 0.697, 0.2672, 0.8835], ["Hf", 0.9836, 0.0423, 0.8402], ["Hf", 0.7709, 0.4596, 0.8974], ["O", 0.6468, 0.1276, 0.9791], ["O", 0.1097, 0.1939, 0.8463], ["O", 0.9904, 0.8028, 0.9453], ["O", 0.9801, 0.6358, 0.5905], ["O", 0.8827, 0.8667, 0.4777], ["O", 0.7, 0.1117, 0.7399], ["Hf", 0.3649, 0.3465, 0.5536], ["Al", 0.5408, 0.0854, 0.7357], ["O", 0.8423, 0.621, 0.9113], ["O", 0.084, 0.672, 0.8627], ["O", 0.4797, 0.7948, 0.9493]]}, "structure_after_r2scan": {"lattice_angstrom": [[10.88, 0.0, 0.0], [0.0, 10.88, 0.0], [0.0, 0.0, 29.141]], "sites_fractional": [["Si", 0.9741, 0.9773, 0.4675], ["Si", 0.2694, 0.2606, 0.4635], ["Si", 0.9813, 0.462, 0.4746], ["Si", 0.263, 0.7606, 0.4624], ["Si", 0.4705, 0.9705, 0.4683], ["Si", 0.7598, 0.2668, 0.4699], ["Si", 0.4806, 0.4774, 0.4645], ["Si", 0.7703, 0.7678, 0.4653], ["Si", 0.1213, 0.3706, 0.4223], ["Si", 0.3754, 0.1168, 0.4199], ["Si", 0.1222, 0.8774, 0.4207], ["Si", 0.3788, 0.6248, 0.4188], ["Si", 0.6279, 0.3749, 0.4204], ["Si", 0.8671, 0.1225, 0.4228], ["Si", 0.6237, 0.8742, 0.4216], ["Si", 0.88, 0.6159, 0.4254], ["Si", 0.9964, 0.2456, 0.3747], ["Si", 0.247, 0.998, 0.3728], ["Si", 0.9993, 0.7449, 0.3751], ["Si", 0.2467, 0.4984, 0.3742], ["Si", 0.5018, 0.2477, 0.3739], ["Si", 0.7458, 0.0012, 0.3738], ["Si", 0.5026, 0.75, 0.3728], ["Si", 0.7524, 0.5017, 0.3743], ["Si", 0.125, 0.125, 0.3267], ["Si", 0.375, 0.375, 0.3267], ["Si", 0.125, 0.625, 0.3267], ["Si", 0.375, 0.875, 0.3267], ["Si", 0.625, 0.125, 0.3267], ["Si", 0.875, 0.375, 0.3267], ["Si", 0.625, 0.625, 0.3267], ["Si", 0.875, 0.875, 0.3267], ["Si", 0.0, 0.0, 0.28], ["Si", 0.25, 0.25, 0.28], ["Si", 0.0, 0.5, 0.28], ["Si", 0.25, 0.75, 0.28], ["Si", 0.5, 0.0, 0.28], ["Si", 0.75, 0.25, 0.28], ["Si", 0.5, 0.5, 0.28], ["Si", 0.75, 0.75, 0.28], ["Si", 0.125, 0.375, 0.2333], ["Si", 0.375, 0.125, 0.2333], ["Si", 0.125, 0.875, 0.2333], ["Si", 0.375, 0.625, 0.2333], ["Si", 0.625, 0.375, 0.2333], ["Si", 0.875, 0.125, 0.2333], ["Si", 0.625, 0.875, 0.2333], ["Si", 0.875, 0.625, 0.2333], ["Si", 0.0, 0.25, 0.1867], ["Si", 0.25, 0.0, 0.1867], ["Si", 0.0, 0.75, 0.1867], ["Si", 0.25, 0.5, 0.1867], ["Si", 0.5, 0.25, 0.1867], ["Si", 0.75, 0.0, 0.1867], ["Si", 0.5, 0.75, 0.1867], ["Si", 0.75, 0.5, 0.1867], ["Si", 0.125, 0.125, 0.14], ["Si", 0.375, 0.375, 0.14], ["Si", 0.125, 0.625, 0.14], ["Si", 0.375, 0.875, 0.14], ["Si", 0.625, 0.125, 0.14], ["Si", 0.875, 0.375, 0.14], ["Si", 0.625, 0.625, 0.14], ["Si", 0.875, 0.875, 0.14], ["Si", 0.9995, 0.9988, 0.0926], ["Si", 0.2558, 0.252, 0.0926], ["Si", 0.9993, 0.5026, 0.0917], ["Si", 0.2501, 0.7542, 0.0922], ["Si", 0.4968, 0.0015, 0.093], ["Si", 0.75, 0.2496, 0.0922], ["Si", 0.4935, 0.5003, 0.0934], ["Si", 0.7514, 0.7513, 0.0931], ["Si", 0.1347, 0.3817, 0.0465], ["Si", 0.3815, 0.1292, 0.0435], ["Si", 0.1278, 0.8814, 0.0441], ["Si", 0.3748, 0.6296, 0.045], ["Si", 0.616, 0.3727, 0.0477], ["Si", 0.8771, 0.1229, 0.0444], ["Si", 0.6194, 0.8723, 0.0476], ["Si", 0.8747, 0.6319, 0.0437], ["Si", 0.0273, 0.2375, 0.0038], ["Si", 0.2321, 0.0313, 0.9986], ["Si", 0.0212, 0.7408, 0.9968], ["Si", 0.23, 0.5328, 0.9972], ["Si", 0.5293, 0.2281, 0.9943], ["Si", 0.7288, 0.0081, 0.0016], ["Si", 0.5209, 0.7314, 0.9981], ["Si", 0.7199, 0.52, 0.0058], ["O", 0.0654, 0.074, 0.6252], ["Al", 0.2954, 0.295, 0.7213], ["Hf", 0.6179, 0.6165, 0.5574], ["O", 0.2077, 0.8143, 0.5775], ["O", 0.8895, 0.3575, 0.8545], ["O", 0.4729, 0.7431, 0.5714], ["O", 0.5112, 0.5026, 0.5185], ["O", 0.0222, 0.5343, 0.733], ["O", 0.0345, 0.488, 0.5271], ["O", 0.6118, 0.4975, 0.8833], ["O", 0.6619, 0.766, 0.8577], ["O", 0.0586, 0.763, 0.7567], ["O", 0.1608, 0.2896, 0.759], ["O", 0.9695, 0.8853, 0.6005], ["O", 0.5754, 0.5226, 0.793], ["O", 0.1225, 0.0422, 0.7737], ["O", 0.4472, 0.0156, 0.7788], ["O", 0.2976, 0.9922, 0.6163], ["Al", 0.5027, 0.7846, 0.8437], ["O", 0.3766, 0.3684, 0.4774], ["Hf", 0.6381, 0.1023, 0.5662], ["O", 0.7617, 0.3478, 0.7511], ["O", 0.1938, 0.6274, 0.635], ["O", 0.7878, 0.8104, 0.7604], ["Hf", 0.1136, 0.6702, 0.6932], ["O", 0.6959, 0.7187, 0.5094], ["Al", 0.1162, 0.9106, 0.737], ["Hf", 0.0221, 0.2831, 0.894], ["Al", 0.0833, 0.8123, 0.8929], ["O", 0.8736, 0.3588, 0.4852], ["O", 0.0183, 0.0407, 0.5154], ["O", 0.7736, 0.999, 0.5498], ["Hf", 0.0354, 0.6173, 0.7997], ["Hf", 0.8185, 0.0931, 0.6876], ["Al", 0.3508, 0.8601, 0.9224], ["O", 0.5474, 0.7466, 0.6794], ["O", 0.3449, 0.1744, 0.842], ["Hf", 0.9066, 0.445, 0.5859], ["O", 0.1411, 0.9399, 0.8582], ["O", 0.9625, 0.2303, 0.6987], ["O", 0.9677, 0.261, 0.5845], ["Hf", 0.7128, 0.6687, 0.7864], ["O", 0.9253, 0.8636, 0.8643], ["O", 0.9321, 0.7273, 0.6738], ["O", 0.5396, 0.9728, 0.6073], ["Hf", 0.7718, 0.2451, 0.812], ["O", 0.752, 0.4902, 0.5591], ["O", 0.6867, 0.2199, 0.5154], ["Hf", 0.8022, 0.7892, 0.9047], ["O", 0.5847, 0.2621, 0.8079], ["O", 0.7525, 0.5787, 0.7243], ["O", 0.2866, 0.5134, 0.9465], ["O", 0.4113, 0.6514, 0.8573], ["Hf", 0.1552, 0.6276, 0.5649], ["O", 0.4848, 0.2241, 0.59], ["Al", 0.889, 0.749, 0.6142], ["O", 0.7503, 0.9156, 0.6733], ["O", 0.6292, 0.6304, 0.9849], ["Hf", 0.498, 0.2418, 0.8763], ["O", 0.2912, 0.9843, 0.9512], ["Hf", 0.5549, 0.3794, 0.7512], ["Hf", 0.2388, 0.3334, 0.8224], ["Al", 0.4959, 0.5192, 0.8455], ["O", 0.2802, 0.406, 0.6774], ["O", 0.1277, 0.1353, 0.9844], ["O", 0.4562, 0.2158, 0.7057], ["Hf", 0.3871, 0.89, 0.5646], ["O", 0.2892, 0.493, 0.5766], ["O", 0.3124, 0.6693, 0.7075], ["Hf", 0.93, 0.0643, 0.5742], ["O", 0.7587, 0.9401, 0.9497], ["O", 0.7862, 0.4567, 0.6484], ["O", 0.5247, 0.7642, 0.7833], ["O", 0.9325, 0.1141, 0.8987], ["Hf", 0.4182, 0.8143, 0.7321], ["O", 0.9801, 0.3115, 0.9588], ["Hf", 0.2954, 0.0037, 0.8188], ["O", 0.7766, 0.0665, 0.8376], ["Hf", 0.244, 0.5785, 0.884], ["O", 0.2307, 0.7555, 0.9147], ["O", 0.0148, 0.4239, 0.6484], ["O", 0.2274, 0.1708, 0.6863], ["O", 0.7599, 0.4277, 0.9648], ["O", 0.4789, 0.2715, 0.9447], ["O", 0.2505, 0.2264, 0.5174], ["Al", 0.1369, 0.92, 0.6212], ["O", 0.5571, 0.0736, 0.888], ["Al", 0.0511, 0.1756, 0.7488], ["O", 0.2017, 0.6771, 0.5017], ["O", 0.4864, 0.9685, 0.6933], ["Al", 0.862, 0.8391, 0.7101], ["O", 0.396, 0.8947, 0.8634], ["O", 0.2606, 0.2536, 0.6051], ["O", 0.3876, 0.4081, 0.8595], ["Hf", 0.6533, 0.5877, 0.6644], ["O", 0.9541, 0.9739, 0.7158], ["O", 0.858, 0.5923, 0.8147], ["Hf", 0.8845, 0.433, 0.7054], ["O", 0.1114, 0.6233, 0.9884], ["O", 0.1912, 0.5201, 0.8107], ["Al", 0.5956, 0.8892, 0.6555], ["Hf", 0.3767, 0.1402, 0.6414], ["O", 0.1531, 0.4042, 0.8824], ["O", 0.3771, 0.3595, 0.7689], ["Hf", 0.3631, 0.5473, 0.6532], ["Hf", 0.7288, 0.0922, 0.903], ["O", 0.1498, 0.8578, 0.6792], ["O", 0.2675, 0.873, 0.7636], ["O", 0.5273, 0.5375, 0.6154], ["O", 0.5013, 0.0147, 0.5216], ["O", 0.7285, 0.7068, 0.6135], ["Hf", 0.0972, 0.2562, 0.6389], ["O", 0.7692, 0.1331, 0.6236], ["O", 0.9251, 0.1656, 0.7859], ["O", 0.3605, 0.8667, 0.488], ["O", 0.5159, 0.4923, 0.6986], ["O", 0.6987, 0.267, 0.8861], ["Hf", 0.9824, 0.0387, 0.8385], ["Hf", 0.7736, 0.4584, 0.8999], ["O", 0.6453, 0.1265, 0.98], ["O", 0.1098, 0.1899, 0.8447], ["O", 0.9882, 0.8021, 0.946], ["O", 0.9747, 0.6286, 0.5892], ["O", 0.8821, 0.8617, 0.4793], ["O", 0.6828, 0.1178, 0.7298], ["Hf", 0.3622, 0.3365, 0.5545], ["Al", 0.5255, 0.0853, 0.7348], ["O", 0.8405, 0.622, 0.9134], ["O", 0.0806, 0.6677, 0.8636], ["O", 0.4757, 0.793, 0.9504]]}, "definitions": "The barrier for holes is the channel's valence edge less the insulator's, and that for electrons is the insulator's conduction edge less the channel's. By our own rule, the glass's valence edge passes over one filled level for every 20 anions, which in oxides usually puts it 0.2 to 0.7 eV under the highest, and with nitrogen can put it further. Its conduction edge passes over up to as many empty levels that are spread over fewer than ten atoms.", "run_times": ["r²SCAN and HSE06 on the channel's crystal in our DFT code (8 atoms): 26 s on 16 vCPUs (Intel Xeon).", "melt, quench and vibrations of the glass with PET-MAD, 6 runs (114 atoms): 2,317 to 2,909 s each on 4 vCPUs (AMD EPYC).", "r²SCAN relaxation of the glass in our DFT code, 6 runs (114 atoms): 196 to 564 s each on 16 vCPUs (AMD EPYC, Intel Xeon).", "levels of the glass in our DFT code, once with HSE06 and twice with dielectric-dependent PBE0, 6 runs (114 atoms): 466 to 752 s each on 16 vCPUs (AMD EPYC).", "melt and quench of the insulator on the channel with PET-MAD, 10 runs (218 atoms): 1,031 to 1,303 s each on 16 vCPUs (AMD EPYC).", "r²SCAN relaxation of the stack in our DFT code, 10 runs (218 atoms): 141 to 292 s each on 16 vCPUs (AMD EPYC, Intel Xeon)."]}